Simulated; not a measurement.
{"formula": "Cs2AgI3", "space_group": "Pnma", "property": "orbital make-up of the electronic states", "method": {"name": "r²SCAN+rVV10, with Löwdin's projections of the states", "program": "our DFT code", "known_error": "In our tests on 61 crystals, our DFT code and VASP agreed within 0.05 eV on a centre and 1 point on a share nine times in ten, but another choice of orbitals often changes a share by 10 to 60% of itself, and typically moves a centre by 0.1 eV, or by 0.3 for an early metal's d and 0.7 for a metal's p."}, "notes": ["Our DFT code projects the states on free atoms' orbitals, made orthogonal by Löwdin's method, and our own script averages over energy, so counts and shares are approximate.", "A shell's centre is the mean energy of the middle 80% of its filled states, over all its element's atoms, and its marks are the means around their 10% and 90% points. Its count includes its share of the bonds, so a formally empty shell has one too.", "Energies are from the valence-band top, and states are counted down to −12 eV, or −17 for Cs 5p and I 5p. A shell may have gaps between its marks, so its centre is a mean and needn't be a level. Weight in a distant band can pull a mark far out, and the centre too.", "The shares of the highest filled and the lowest empty state are means over any states that are degenerate with them. Those within 0.3 eV can differ, since a flatter band nearby can outweigh that state.", "The empty d shell of Cs isn't projected on, so the other atoms' shares take in part of that weight.", "These states are calculated without spin–orbit coupling, which would split Cs 5p and I 5p.", "The remaining notes are on the crystal's structure and ground state.", "r²SCAN+rVV10 puts Cu's and Ag's filled d levels too high, so such a compound's gap is typically 1 to 2 eV too narrow, and can close.", "With spin–orbit coupling a gap in r²SCAN+rVV10 is usually too narrow, so it needn't be nearer the real one than the gap without."], "caution": "Some of these results are doubtful; see the notes after them.", "structure": {"cell": {"a": 14.504, "b": 4.909, "c": 15.224}, "sites": [["Cs", "4c", 0.0151, 0.25, 0.1773], ["Cs", "4c", 0.1783, 0.25, 0.5185], ["Ag", "4c", 0.2565, 0.25, 0.8082], ["I", "4c", 0.1314, 0.25, 0.9517], ["I", "4c", 0.2771, 0.25, 0.2132], ["I", "4c", 0.4435, 0.25, 0.8645]], "relaxed_in": "r²SCAN+rVV10", "starting_structure": "a measured one from the Crystallography Open Database"}, "values": {"filled_shells": {"Cs 5p": {"electrons_per_atom": 6.0, "centre_eV": -7.43, "lower_mark_eV": -7.5, "upper_mark_eV": -7.3}, "Ag 4d": {"electrons_per_atom": 10.0, "centre_eV": -2.52, "lower_mark_eV": -3.2, "upper_mark_eV": -0.7}, "I 5p": {"electrons_per_atom": 5.6, "centre_eV": -1.24, "lower_mark_eV": -2.9, "upper_mark_eV": -0.3}}, "shares_within_0.3_eV_of_the_valence_band_top_percent": {"I 5p": 77, "Ag 4d": 21, "the rest": 2}, "shares_within_0.3_eV_of_the_conduction_band_bottom_percent": {"I 5p": 11, "the rest": 89}, "shares_of_the_highest_filled_state_percent": {"I 5p": 78, "Ag 4d": 20, "the rest": 2}, "shares_of_the_lowest_empty_state_percent": {"I 5p": 8, "the rest": 92}}, "ground_state": {"method": "r²SCAN+rVV10", "program": "our DFT code", "energy_above_hull_meV_per_atom": 0, "magnetic_order": "none"}, "notes_on_the_results": {"notes": ["The highest energy at which Cs 5p holds most of the states is −7.24 eV, and the next band begins 3.95 eV above that.", "The rest of the states lies in shells that aren't named, such as most elements' outer s, or in no orbital, as between the atoms. At the conduction-band bottom it is so large that the named shells are a poor description. Most metals' empty p shells aren't projected on, so their neighbours' counts and shares take in part of that weight.", "The remaining notes are on the crystal's structure and ground state.", "The ground state's band edges weren't searched for again with spin–orbit coupling, so its gap with that may be too wide."]}, "run_times": {"this_property": ["Our DFT code, r²SCAN+rVV10 single point with density of states (24 atoms, 45 k-points, 176-point k-mesh for the density of states): 2.2 min on 16 vCPUs (AMD EPYC)."]}}